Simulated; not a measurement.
{"guest": "I", "face": "RuAl(110)", "about": "I in place of Ru, from the face inwards. That bears on whether it gathers at the face of a growing film of RuAl, or is buried in it. The face was cut from the crystal with a = 2.99 Å, with Al and Ru outermost. In r²SCAN+rVV10 a thinner clean slab has a lower magnetic state, which isn't used.", "method": "Plane-wave PAW DFT in VASP 6.6.1, with its usual datasets at 450 eV. rev-vdW-DF2 made the structures, from the proposals of the learned potential PET-MAD. RPBE, BEEF-vdW and r²SCAN+rVV10 are single points on those, with all lengths scaled to each one's own lattice. The face is an ideal one, in a small cell with no other defect, and energies are electronic unless they say otherwise. The slab is Al36Ru36, 10.6 Å thick with its lowest 24 atoms held, in a cell of 0.76 nm² by 24.1 Å. Its k-mesh is 3×3 for structures and 4×4 shifted for energies, which are extrapolated from a Gaussian smearing of 0.2 eV, and have a dipole correction. The slab's runs have no spin, and each state was tested for a magnet from one start in rev-vdW-DF2. Against rev-vdW-DF2's, lengths are +1.0% in RPBE, +0.6% in BEEF-vdW, -0.4% in r²SCAN+rVV10. The guest is counted from HI less ½ H2, in the gas, and the atom that it replaces from solid Ru, which needn't be in equilibrium with this compound.", "search": "One Ru atom was replaced in each of 3 of its planes. At each site, PET-MAD relaxed 32 starts up to 1.5 Å off the site, and DFT the lowest one or two that stayed within 2.4 Å of it and left the other atoms on theirs. Any structure in which whole planes of the film had slid was set aside, even if lower, since these values are for the unfaulted film. The guest may be lower between the atoms, on top of the face, or where a neighbour has filled the site, none of which is sought here, and nor is any barrier.", "known_errors": ["Our check against measurements, mostly quoted ones, had only lone atoms in pure metals, with no halogen and only two on a lattice site. It added the interstitials' zero-point energies. For the deepest H's energy against the enthalpy of solution in the bulk, in 14 cases (H), rev-vdW-DF2 was off by a mean 0.11 eV (24% of their mean size), and by 21% in the changes between them, which met our mark. The first figure is 42% in RPBE, 52% in BEEF-vdW and 23% in r²SCAN+rVV10. For the face's state against the deepest, beside the enthalpy of segregation, in 15 cases (C, S, Si and H), rev-vdW-DF2 was off by a mean 0.29 eV (23% of their mean size), and by 56% in the changes between them, which missed our mark. The first figure is 25% in RPBE, 25% in BEEF-vdW and 30% in r²SCAN+rVV10. Those on a lattice site were off by 0.70 eV (50%) and 0.75 eV (79%), against measurements that we had marked beforehand as weak.", "In random samples, the differences between a case's states and tops moved by a mean 0.01 eV (1% of their mean size) and at most 0.10 eV, in 174 cases, with two more k-points each way in rev-vdW-DF2. Lone atoms' formation energies then moved by a mean 0.01 eV (1% of their mean size) and at most 0.14 eV, in 171 cases. The Bader charges' grid wasn't tested.", "Our DFT code, a second code with its own datasets, differed on the energies between states and tops by a mean 0.02 eV (1% of their mean size) and at most 0.14 eV, in 122 cases, and in r²SCAN+rVV10 by a mean 0.02 eV (1% of their mean size) and at most 0.15 eV, in 122 cases. It didn't repeat the formation energies.", "On lattice sites, a larger slab moved those differences in rev-vdW-DF2 by a mean 0.11 eV (13% of their mean size) and at most 0.53 eV, in 18 cases, and the formation energies by a mean 0.09 eV (5% of their mean size) and at most 0.59 eV, in 20 cases.", "Between the atoms, a larger slab moved those differences in rev-vdW-DF2 by a mean 0.08 eV (4% of their mean size) and at most 0.37 eV, in 9 cases, and the formation energies by a mean 0.05 eV (4% of their mean size) and at most 0.20 eV, in 9 cases.", "With three times the starts, on the same potential, 1 of 119 states and 1 of 15 tops were new or over 0.05 eV lower."], "sites": [{"site_under_the_outermost_atoms_Å": 0.0, "outcome": "No minimum was found with the guest on that site. DFT's starts ended 2 with the guest over 2.4 Å from the site."}, {"site_under_the_outermost_atoms_Å": 2.1, "the_guest_lies": "in the site", "formation_energy_eV": {"rev-vdW-DF2": 2.87, "RPBE": 3.72, "BEEF-vdW": 3.42, "r²SCAN+rVV10": 3.5, "range": "0.85 eV, 25% of their mean size", "signs": "agree"}, "energy_over_that_at_4.2_Å_eV": {"rev-vdW-DF2": -0.8, "RPBE": -0.62, "BEEF-vdW": -0.62, "r²SCAN+rVV10": -0.59, "range": "0.21 eV, 32% of their mean size", "signs": "agree"}, "in_rev-vdW-DF2": {"move_off_the_site_Å": 0.36, "height_over_the_clean_face's_outermost_atoms_Å": -1.79, "nearest_neighbours_Å": {"Ru": [2.64, 2.64, 2.76, 3.18, 3.19, 3.2], "Al": [2.73, 2.78, 2.82, 2.88, 2.9, 2.94, 2.96, 3.04]}, "bader_charge_e": -0.49, "largest_move_of_a_film_atom_Å": 0.68, "it_and_its_neighbours_Å": "I 0.00 0.00 -1.79; Ru -1.91 -0.51 -0.04; Ru 1.83 0.77 -0.04; Al -1.62 -2.18 -2.09; Ru 0.93 -2.58 -2.06; Al 2.68 -0.64 -2.10; Al 1.46 2.39 -2.09; Al -2.71 0.95 -2.10; Al 0.51 -1.53 0.62; Al 0.49 -1.35 -4.35; Al -0.60 1.80 0.49; Al -0.58 1.63 -4.29; Ru -1.06 2.98 -2.06; Ru -2.02 -0.56 -4.19; Ru 1.94 0.84 -4.19"}}, {"site_under_the_outermost_atoms_Å": 4.2, "the_guest_lies": "in the site", "formation_energy_eV": {"rev-vdW-DF2": 3.67, "RPBE": 4.35, "BEEF-vdW": 4.04, "r²SCAN+rVV10": 4.09, "range": "0.68 eV, 17% of their mean size", "signs": "agree"}, "in_rev-vdW-DF2": {"move_off_the_site_Å": 0.25, "height_over_the_clean_face's_outermost_atoms_Å": -3.97, "nearest_neighbours_Å": {"Ru": [2.74, 2.74, 2.94, 2.97, 3.14, 3.14], "Al": [2.77, 2.77, 2.78, 2.78, 2.83, 2.84, 2.93, 2.94]}, "bader_charge_e": -0.65, "largest_move_of_a_film_atom_Å": 0.4, "it_and_its_neighbours_Å": "I 0.00 0.00 -3.97; Ru -1.90 -0.66 -2.11; Ru 1.90 0.67 -2.11; Al 0.56 -1.59 -1.78; Al -0.57 1.61 -1.78; Al -1.56 -2.29 -4.19; Al 1.55 2.31 -4.19; Al 2.71 -0.78 -4.20; Al -2.71 0.80 -4.20; Al 0.53 -1.48 -6.44; Al -0.53 1.49 -6.44; Ru 0.99 -2.76 -4.14; Ru -1.00 2.79 -4.14; Ru -1.99 -0.69 -6.30; Ru 1.99 0.71 -6.30"}}], "run_times": ["rev-vdW-DF2 single points on a crystal at several volumes in VASP, 2 runs (2 atoms): 370 to 379 s each on 16 vCPUs (AMD EPYC).", "RPBE single points on a crystal at several volumes in VASP, 2 runs (2 atoms): 29 to 45 s each on 16 vCPUs (AMD EPYC).", "BEEF-vdW single points on a crystal at several volumes in VASP, 2 runs (2 atoms): 378 to 384 s each on 16 vCPUs (AMD EPYC).", "r²SCAN+rVV10 single points on a crystal at several volumes in VASP, 2 runs (2 atoms): 96 to 132 s each on 16 vCPUs (AMD EPYC).", "a search with the learned potential PET-MAD, 4 runs (72 atoms): 44 to 95 s each on 16 vCPUs (AMD EPYC).", "rev-vdW-DF2 relaxation of a slab in VASP, with the learned potential PET-MAD choosing the steps, 6 runs (72 atoms): 670 to 3,119 s each on 16 vCPUs (AMD EPYC, Intel Xeon).", "rev-vdW-DF2 single point on a slab in VASP, with Bader's charges by critic2, 3 runs (72 atoms): 677 to 950 s each on 16 vCPUs (AMD EPYC, Intel Xeon).", "RPBE, BEEF-vdW and r²SCAN+rVV10 single points on a slab in VASP, 3 runs (72 atoms): 2,503 to 3,626 s each on 16 vCPUs (AMD EPYC, Intel Xeon).", "rev-vdW-DF2 test for spin in VASP, 3 runs (72 atoms): 1,958 to 2,730 s each on 16 vCPUs (AMD EPYC, Intel Xeon).", "rev-vdW-DF2 relaxation of a molecule, and its single points in four functionals, in VASP, 2 runs (2 atoms): 132 to 291 s each on 16 vCPUs (AMD EPYC, Intel Xeon)."]}